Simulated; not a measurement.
{"formula": "Ba3NF3", "space_group": "P2_1/m", "property": "dielectric response", "method": {"name": "r²SCAN perturbation theory, at 0 K", "program": "dft", "known_error": "In our tests against measurements, in r²SCAN, electronic permittivities of main-group and closed-shell compounds were typically 4% too high (65 crystals), and static ones from 20 to 40 were 16% off (20, mostly measured at room temperature)."}, "notes": ["The indices and the reflectance, at normal incidence, hold well below the gap and above the vibrations, and the polarisability is by Clausius and Mossotti's relation. A single permittivity is a mean over directions, and the single index and the reflectance follow from the mean electronic permittivity. The principal indices are listed lowest first, and the birefringence is their spread.", "Tensors have x along a and y in the plane of a and b, and a Born tensor is that of the atom at its site's listed position, with a row for each direction of the field. An element's sites are numbered in the structure's order.", "The listed frequencies are harmonic, at Γ and transverse, with each degenerate set given once. Stability away from Γ wasn't calculated.", "The remaining notes are on the crystal's structure and ground state.", "The gap in r²SCAN is typically 20 to 30% too narrow, by our tests."], "values": {"static_permittivity": 27.6, "electronic_permittivity": 3.61, "ionic_permittivity": 24.0, "refractive_index": 1.9, "principal_refractive_indices": [1.828, 1.887, 1.979], "birefringence": 0.152, "reflectance_below_the_gap": 0.096, "electronic_polarisability_Å3_per_formula_unit": 17.7, "static_permittivity_tensor": [[14.1, 0, 2.8], [0, 36.5, 0], [2.8, 0, 32.1]], "electronic_permittivity_tensor": [[3.39, 0, 0.09], [0, 3.92, 0], [0.09, 0, 3.51]], "born_charges_e": [{"site": "Ba1", "mean": 2.41, "tensor": [[2.17, 0, 0.3], [0, 2.91, 0], [0.26, 0, 2.17]]}, {"site": "Ba2", "mean": 2.49, "tensor": [[2.2, 0, 0.04], [0, 2.39, 0], [-0.06, 0, 2.89]]}, {"site": "Ba3", "mean": 2.52, "tensor": [[2.51, 0, -0.36], [0, 3.03, 0], [-0.07, 0, 2.02]]}, {"site": "N", "mean": -3.11, "tensor": [[-2.44, 0, -0.25], [0, -4.05, 0], [-0.26, 0, -2.84]]}, {"site": "F1", "mean": -1.38, "tensor": [[-1.25, 0, 0.27], [0, -1.25, 0], [0.6, 0, -1.64]]}, {"site": "F2", "mean": -1.31, "tensor": [[-1.17, 0, -0.33], [0, -1.22, 0], [-0.57, 0, -1.53]]}, {"site": "F3", "mean": -1.63, "tensor": [[-2.01, 0, 0.33], [0, -1.8, 0], [0.1, 0, -1.07]]}], "infrared_active_frequencies_cm-1": [38, 52, 57, 79, 96, 121, 136, 144, 150, 176, 180, 182, 186, 211, 215, 247, 311, 378], "permittivity_that_each_adds": [0.51, 0.0, 2.43, 6.5, 0.52, 6.92, 1.33, 1.98, 0.64, 0.26, 0.41, 0.2, 0.89, 0.16, 0.92, 0.11, 0.05, 0.15], "other_optical_frequencies_cm-1": [48, 57, 62, 63, 82, 83, 105, 119, 135, 145, 149, 165, 178, 186, 209, 215, 230, 232, 264, 328, 379], "highest_polar_longitudinal_frequency_cm-1": 421}, "structure": {"cell": {"a": 7.602, "b": 4.052, "c": 10.602, "beta": 102.14}, "sites": [["Ba", "2e", 0.0831, 0.25, 0.3677], ["Ba", "2e", 0.2247, 0.25, 0.9244], ["Ba", "2e", 0.5933, 0.25, 0.3453], ["N", "2e", 0.1675, 0.25, 0.657], ["F", "2e", 0.0103, 0.25, 0.108], ["F", "2e", 0.5544, 0.25, 0.0977], ["F", "2e", 0.6478, 0.25, 0.6053]], "relaxed_in": "r²SCAN", "starting_structure": "a calculated one from the Alexandria database"}, "ground_state": {"method": "r²SCAN", "program": "dft", "energy_above_hull_meV_per_atom": 41, "magnetic_order": "none"}, "notes_on_the_results": {"notes": ["Of the 24.0 that the ions add to the mean permittivity, 6.92 comes from the vibration at 121 cm⁻¹ (kinetic energy 66% F and 27% N), 6.50 from that at 79 cm⁻¹ (64% Ba, 19% N and 16% F) and 2.43 from that at 57 cm⁻¹ (88% Ba and 12% F). The lowest vibration that adds 0.1 or more is at 38 cm⁻¹ (85% Ba and 14% F), and adds 0.51. The polar vibrations' mean frequency, weighted by what each adds and taken over inverse squares, is 91 cm⁻¹.", "The lowest optical vibration's kinetic energy is 85% Ba and 14% F, and the highest one's 86% N and 12% F.", "The structure's symmetry forbids piezoelectricity."]}, "run_times": {"this_property": ["r²SCAN DFPT Γ-point phonons, permittivity and Born charges with their ground state (14 atoms, 48 k-points, further k-points of its own for the field's response): 52 s on 16 vCPUs (AMD EPYC)."]}}